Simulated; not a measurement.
{"formula": "Ni2Si", "space_group": "P6_3/mmc", "property": "surface energy and work function", "of": {"face": "(0 0 0 1)", "termination": "half a plane of Ni, with NiSi at 1.23 Å beneath it as cut"}, "method": {"name": "r²SCAN on a slab", "program": "dft", "known_error": "In our r²SCAN tests, work functions were 0.2 eV too low on average and up to 0.7 (37 faces of 16 crystals), and five elements' mean surface energies within 21% of measurement; compounds' are untested."}, "notes": ["The slab has no spin, so any moment that Ni would take up at the face is left out.", "The surface stress is rough: in our test on one face of a metal, it went from 0.8 to 1.9 N/m with the mesh and the thickness.", "The cut leaves half of one plane on each side, and a face that ends in a whole plane can have very different values.", "The cut breaks 38.6 Ni–Si (2.46 to 2.55 Å) and 30.8 Ni–Ni (2.46 to 2.55 Å) bonds per nm², for the two new faces together.", "The slab is bare and stoichiometric. A learned potential (PET-OMat) chose its cut and starting positions, from which r²SCAN relaxed it, with its middle held. A reconstruction may have been missed, and no other thickness was tried.", "The remaining notes are on the crystal's structure and ground state.", "A real form can lie above another if it is made at high pressure or temperature. DFT can also misrank two forms, as r²SCAN puts rutile above anatase, and hcp Co above bcc."], "caution": "Some of these results are doubtful; see the notes after them.", "values": {"surface_energy_J_per_m2": 2.01, "work_function_eV": 4.45, "tensile_surface_stress_averaged_over_directions_N_per_m": 1.5, "outer_atoms_move_out_from_slab_middle_A": {"Ni": -0.25}}, "measured": ["Measured on Ni2Si (Pnma): work function 4.94 eV.", "Measured on Ni2Si (Pnma): work function 4.9 eV."], "structure": {"cell": {"a": 3.87, "c": 4.926}, "sites": [["Ni", "2a", 0, 0, 0], ["Ni", "2c", "1/3", "2/3", 0.25], ["Si", "2d", "1/3", "2/3", 0.75]], "relaxed_in": "r²SCAN", "starting_structure": "a calculated one from the Materials Project", "slab": {"atoms": 36, "thickness_A": 14.8, "surface_cell": {"a": 3.87, "b": 6.7, "gamma": 90.0}}}, "ground_state": {"method": "r²SCAN", "program": "dft", "energy_above_hull_meV_per_atom": 50, "magnetic_order": "none"}, "notes_on_the_results": {"notes": ["Relaxed in a learned potential, the crystal itself gains a little by distorting, which may have lowered this surface energy by up to 0.14 J/m².", "Another cut of this face gives 1.93 J/m², as the mean of its two sides.", "The remaining notes are on the crystal's structure and ground state.", "The crystal lies 50 meV per atom above another structure of this formula, a measured one (COD 2310985) in space group Pnma."]}, "run_times": {"this_property": ["The learned potential PET-OMat, screening and relaxations of candidate slabs, 3 runs (at most 112 atoms): from 48 s (1 face) to 5.4 min (13 faces) on 16 vCPUs (AMD EPYC), summing to 7.2 min.", "r²SCAN relaxation in a fixed cell, 5 runs (cell with vacuum): from 47 s (18 atoms, 100 k-points, 5 steps) to 5.5 min (60 atoms, 40 k-points, 4 steps) on 16 vCPUs (AMD EPYC), summing to 16 min.", "r²SCAN single point, 6 runs: from 24 s (12 atoms, 1,764 k-points) to 2.6 min (60 atoms, 77 k-points, cell with vacuum) on 16 vCPUs (AMD EPYC), summing to 6.5 min.", "r²SCAN single point, 4 runs: from 17 s (6 atoms, 14×14×14 k-mesh) to 73 s (6 atoms, 3,366 k-points) on 4 vCPUs (AMD EPYC), summing to 3.5 min.", "Together these used 8.1 vCPU-hours.", "These runs were for 5 cuts of its faces together."]}}